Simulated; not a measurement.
{"title": "Re dissolved in RhAl", "series": ["Guests in RhAl, on the Al site", "Guests in RhAl, on the Rh site", "Re in intermetallic compounds, on a host atom's site"], "method": "Plane-wave PAW DFT in our DFT code, in a neutral periodic cell of the ideal crystal, of fixed size, at 0 K, with no zero-point energy or spin–orbit coupling. The learned potentials PET-MAD-S 1.6 and PET-OMat-S 1.0 proposed starting structures, and give none of the values. r²SCAN relaxed them with quicker settings: a 2×2×2 k-mesh, a smearing of 0.2 eV, coarser grids, larger cores for a host's late metals, and plane waves that fade out around 390 eV. r²SCAN's energies are single points at those structures, on a 8×8×8 mesh (interpolated from a coarser one) with that cutoff at 450 eV and a search for lower electronic and magnetic states, and are extrapolated from a smearing of 0.1 eV to none. PBEsol, RPBE and optB86b-vdW gave single points on the coarse mesh, with spin only where r²SCAN has moments and with those structures stretched to each one's own lattice, and take r²SCAN's correction for the mesh.", "definitions": "A solution energy is that of putting one guest atom in the crystal, and is positive where that costs energy. The guest comes from hexagonal close-packed Re. A removed host atom goes to a reservoir at either of two limits. Each is where the host meets that pure element (face-centred cubic Rh; face-centred cubic Al) or, if that comes first, where the other element's vacancies cost nothing. Each method has its own limits, which are named as in r²SCAN. These are outer bounds, which ignore antisites, the host's other compounds and any that the guest would form. A relaxation volume is by how much the defect would swell a free crystal, from the cell's pressure. The strain energy is roughly what that swelling would take off the solution energy, and hasn't been taken off. A route's highest saddle includes the making of any vacancy, and so is its activation energy in equilibrium, along its easiest direction. Routes and sites that aren't listed aren't compared, and may be lower.", "known_errors": "These solution energies haven't been checked against measurements. In compounds, activation energies were on average 51% off the measured ones, and 9 of 10 were too high. That misses our mark for the values. In tests, a final mesh 1.6 times as dense moved 9 solution energies by 0.03 eV on average (0.9% of their size, and 0.06 eV at most). Cells of twice the size moved 15 solution energies by 0.05 eV on average (1.4% of their size, and 0.19 eV at most). VASP in our DFT code's place moved 9 solution energies by 0.01 eV on average (0.3% of their size, and 0.03 eV at most).", "doubts": ["Some of these results are doubtful; see the notes after them."], "host": {"name": "RhAl", "structure": "CsCl type", "space_group": "Pm-3m (221)", "r²SCAN lattice constants, Å": [2.979, 2.979, 2.979], "r²SCAN bulk modulus, GPa": 213, "supercell": "108 sites, at least 12.64 Å from their images", "formation energy, eV per atom": {"r²SCAN": -1.16, "PBEsol": -1.09, "RPBE": -1.06, "optB86b-vdW": -1.07}, "r²SCAN mean Bader charges, e": {"Rh": -2.15, "Al": 2.15}, "r²SCAN chemical potentials, in eV from the pure elements'": {"Rh-rich (where Al vacancies cost nothing)": {"Rh": -0.2, "Al": -2.13}, "Al-rich (where Rh vacancies cost nothing)": {"Rh": -1.98, "Al": -0.34}}}, "sites": {"on the Rh site": {"solution energy, eV": {"against pure Rh": {"r²SCAN": 1.75, "PBEsol": 1.81, "RPBE": 1.74, "optB86b-vdW": 1.71}, "Rh-rich (where Al vacancies cost nothing)": {"r²SCAN": 1.55, "PBEsol": 1.81, "RPBE": 1.5, "optB86b-vdW": 1.59}, "Al-rich (where Rh vacancies cost nothing)": {"r²SCAN": -0.23, "PBEsol": -0.13, "RPBE": -0.09, "optB86b-vdW": -0.14}}, "agreement": "r²SCAN, PBEsol, RPBE and optB86b-vdW put its value against pure Rh from 1.71 to 1.81 eV, a spread of 6% of r²SCAN's value.", "in r²SCAN": {"guest's nearest atoms' distances, Å": {"Al": [2.56, 2.56, 2.56, 2.56, 2.56, 2.56, 2.56, 2.56], "Rh": [3.02, 3.02, 3.02, 3.02, 3.02, 3.02]}, "guest's Bader charge, e": -3.07, "guest's Bader volume, Å³": 26.1, "guest's moment, μB": 0.0, "relaxation volume, Å³": 1.4, "those distances in the perfect crystal, Å": {"Al": [2.58, 2.58, 2.58, 2.58, 2.58, 2.58, 2.58, 2.58], "Rh": [2.98, 2.98, 2.98, 2.98, 2.98, 2.98]}, "guest's distance from the site, Å": 0.0, "largest move of a host atom, Å": 0.04, "strain energy of the fixed cell, eV": 0.0, "atoms around the guest (x y z from it, Å)": "Al -1.48 1.48 1.48; Al -1.48 1.48 -1.48; Al -1.48 -1.48 -1.48; Al 1.48 1.48 1.48; Al 1.48 1.48 -1.48; Al 1.48 -1.48 -1.48; Al -1.48 -1.48 1.48; Al 1.48 -1.48 1.48; Rh 0.00 3.02 0.00; Rh 3.02 0.00 0.00; Rh -3.02 0.00 0.00; Rh 0.00 -3.02 0.00; Rh 0.00 0.00 -3.02; Rh 0.00 0.00 3.02"}}, "on the Al site": {"solution energy, eV": {"against pure Al": {"r²SCAN": 4.3, "PBEsol": 4.38, "RPBE": 4.06, "optB86b-vdW": 4.29}, "Rh-rich (where Al vacancies cost nothing)": {"r²SCAN": 2.17, "PBEsol": 2.21, "RPBE": 2.17, "optB86b-vdW": 2.26}, "Al-rich (where Rh vacancies cost nothing)": {"r²SCAN": 3.95, "PBEsol": 4.14, "RPBE": 3.76, "optB86b-vdW": 4.0}}, "agreement": "r²SCAN, PBEsol, RPBE and optB86b-vdW put its value against pure Al from 4.06 to 4.38 eV, a spread of 7% of r²SCAN's value.", "in r²SCAN": {"guest's nearest atoms' distances, Å": {"Rh": [2.62, 2.62, 2.62, 2.62, 2.62, 2.62, 2.62, 2.62], "Al": [2.96, 2.96, 2.97, 2.97, 2.97, 2.97]}, "guest's Bader charge, e": 0.19, "guest's Bader volume, Å³": 15.3, "guest's moment, μB": 1.58, "relaxation volume, Å³": 5.5, "those distances in the perfect crystal, Å": {"Rh": [2.58, 2.58, 2.58, 2.58, 2.58, 2.58, 2.58, 2.58], "Al": [2.98, 2.98, 2.98, 2.98, 2.98, 2.98]}, "guest's distance from the site, Å": 0.0, "largest move of a host atom, Å": 0.04, "strain energy of the fixed cell, eV": 0.01, "atoms around the guest (x y z from it, Å)": "Rh -1.52 1.52 1.51; Rh 1.52 -1.52 -1.51; Rh 1.52 1.52 -1.51; Rh -1.52 -1.52 -1.51; Rh -1.52 -1.52 1.51; Rh -1.52 1.52 -1.51; Rh 1.52 -1.52 1.51; Rh 1.52 1.52 1.51; Al 0.00 0.00 -2.96; Al 0.00 0.00 2.96; Al 2.97 0.00 0.00; Al 0.00 2.97 0.00; Al -2.97 0.00 0.00; Al 0.00 -2.97 0.00"}}}, "compared": {"Rh-rich (where Al vacancies cost nothing)": {"lowest of these sites": {"r²SCAN": "Rh site", "PBEsol": "Rh site", "RPBE": "Rh site", "optB86b-vdW": "Rh site"}, "each route's highest saddle over the guest on its lowest site, eV": {"by Rh vacancies": {"r²SCAN": 6.49, "PBEsol": 6.44, "RPBE": 5.79, "optB86b-vdW": 6.09}, "by Al vacancies": {"r²SCAN": 3.52, "PBEsol": 3.07, "RPBE": 3.17, "optB86b-vdW": 3.06}}, "lowest of these routes": {"r²SCAN": "by Al vacancies", "PBEsol": "by Al vacancies", "RPBE": "by Al vacancies", "optB86b-vdW": "by Al vacancies"}}, "Al-rich (where Rh vacancies cost nothing)": {"lowest of these sites": {"r²SCAN": "Rh site", "PBEsol": "Rh site", "RPBE": "Rh site", "optB86b-vdW": "Rh site"}, "each route's highest saddle over the guest on its lowest site, eV": {"by Rh vacancies": {"r²SCAN": 4.71, "PBEsol": 4.5, "RPBE": 4.21, "optB86b-vdW": 4.36}, "by Al vacancies": {"r²SCAN": 8.86, "PBEsol": 8.88, "RPBE": 7.93, "optB86b-vdW": 8.25}}, "lowest of these routes": {"r²SCAN": "by Rh vacancies", "PBEsol": "by Rh vacancies", "RPBE": "by Rh vacancies", "optB86b-vdW": "by Rh vacancies"}}}, "notes_on_the_results": {"doubts": ["The route by Al vacancies has doubts, which its own record lists."]}, "run_times": ["r²SCAN relaxation of the perfect supercell, in our DFT code (108 atoms): 87 s on 16 vCPUs (AMD EPYC).", "r²SCAN single points at the full cutoff, on the fine mesh with a search for lower electronic states, and on the coarse mesh, in our DFT code, 3 runs (108 atoms): 29 to 57 s each on one H100.", "single points in PBEsol, RPBE, optB86b-vdW, in our DFT code, 3 runs (108 atoms): 10 to 32 s each on one H100.", "relaxations of a reference crystal or molecule in each functional, in our DFT code, 8 runs (1 to 2 atoms): 5 to 16 s each on 8 vCPUs (AMD EPYC).", "a search for single sites' forms with the learned potential PET-OMat-S 1.0, which only proposes structures, 2 runs (108 atoms): 41 to 47 s each on 4 vCPUs (AMD EPYC).", "r²SCAN relaxations of one site, in our DFT code, 2 runs (108 atoms): 95 to 198 s each on 8 vCPUs (AMD EPYC 9755)."]}